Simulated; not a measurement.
{"formula": "BaCu10P4", "space_group": "C2/m", "property": "band gap", "method": {"name": "HSE06, without phonons or spin–orbit coupling", "program": "dft", "known_error": "In our tests HSE06 closed several narrow gaps, of up to 0.3 eV, and an optical one of 0.75 eV. A zero can also be false where the real crystal has a lower symmetry."}, "structure": {"cell": {"a": 23.469, "b": 3.816, "c": 9.573, "beta": 94.06}, "sites": [["Ba", "4i", 0.1424, 0, 0.2847], ["Cu", "4i", 0.0496, 0, 0.5772], ["Cu", "4i", 0.0586, 0, 0.9467], ["Cu", "4i", 0.1529, 0, 0.6515], ["Cu", "4i", 0.1678, 0, 0.9295], ["Cu", "4i", 0.2764, 0, 0.9324], ["Cu", "4i", 0.2861, 0, 0.4629], ["Cu", "4i", 0.2829, 0, 0.1964], ["Cu", "4i", 0.4012, 0, 0.2243], ["Cu", "4i", 0.4664, 0, 0.8811], ["Cu", "4i", 0.4734, 0, 0.6156], ["P", "4i", 0.0071, 0, 0.2377], ["P", "4i", 0.2487, 0, 0.686], ["P", "4i", 0.3794, 0, 0.9913], ["P", "4i", 0.3918, 0, 0.4607]], "relaxed_in": "r²SCAN", "starting_structure": "a calculated one from the Materials Project"}, "values": {"band_gap_eV": 0.0}, "ground_state": {"method": "r²SCAN", "program": "dft", "energy_above_hull_meV_per_atom": 28, "band_gap_eV": 0.0, "magnetic_order": "none"}, "run_times": {"this_property": ["HSE06 single point with band energies (30 atoms, 60 k-points, bands at 8 k-points): 2.0 min on 32 vCPUs (AMD EPYC)."]}}